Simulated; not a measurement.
{"formula": "CdCrO4", "space_group": "Cmcm", "property": "large polarons", "method": {"name": "r²SCAN, by Fröhlich's model and Feynman's solution of it, from the band masses, the Born charges and the vibrations at Γ", "program": "dft", "known_error": "In our tests on six simple semiconductors and halides, the electrons' coupling lay within 20% of the value that follows from measurements in five (listed by Devreese, arXiv:cond-mat/0004497) and was half of it in CuCl (whose measured phonon we took from memory), and holes, edges of d or f bands and compounds of Pb, Bi or Po weren't tested."}, "notes": ["Masses are in electron masses, at the polar phonons' energy from each band edge, and α is the Fröhlich coupling. The model leaves out short-range forces, which can trap a carrier whatever its α.", "Here k is in the reciprocal vectors of the cell that is given.", "The remaining notes are on the crystal's structure and ground state.", "The gap in r²SCAN is typically 20 to 30% too narrow, by our tests."], "values": {"electron_frohlich_coupling": 4.3, "electron_polaron_binding_meV": 209, "electron_polaron_mass_m_e": null, "hole_frohlich_coupling": 3.03, "hole_polaron_binding_meV": 142, "hole_polaron_mass_m_e": 2.8, "mean_longitudinal_polar_phonon_meV": 45}, "structure": {"cell": {"a": 5.678, "b": 8.697, "c": 6.963}, "sites": [["Cd", "4a", 0, 0, 0], ["Cr", "4c", 0, 0.361, 0.25], ["O", "8f", 0, 0.2555, 0.0596], ["O", "8g", 0.2424, 0.4709, 0.25]], "relaxed_in": "r²SCAN", "starting_structure": "a calculated one from the Materials Project"}, "ground_state": {"method": "r²SCAN", "program": "dft", "energy_above_hull_meV_per_atom": 0, "magnetic_order": "none"}, "notes_on_the_results": {"notes": ["ε∞ is 3.87 and ε₀ is 8.06, and 1/ε∞ − 1/ε₀, as a mean over directions, is 0.133. The longitudinal polar modes that screen most lie between 17 and 125 meV. One mean stands for them only roughly.", "Electrons, at the zone-boundary point k = (0, 1, 0): the conductivity mass is 2.4, and α uses ⟨√m⟩² = 2.9. Summed over the polar modes, α is 4.30, and with a mean phonon of 46 meV the length √(ħ/2mω) is 5.3 Å. The polaron is bound by 209 meV, and its mass is 15. With the band's anisotropy, the coupling is taken to add to the polaron's mass as α = 5.81 would in a round band. By direction and band, the masses run from about 1.3 to 12 or more, so one mass stands for them only roughly. The polaron's mass counts as no value, since at so strong a coupling it rises steeply with any error in α, and the carrier may trap itself. Another valley at Γ, 0.11 eV further from the gap, is left out.", "Holes, at the zone-boundary point k = (0, 1, 0): the conductivity mass is 1.5, and α uses ⟨√m⟩² = 1.5. Summed over the polar modes, α is 3.03, and with a mean phonon of 45 meV the length √(ħ/2mω) is 7.6 Å. The polaron is bound by 142 meV, and its mass is 2.8."]}, "run_times": {"this_property": ["r²SCAN DFPT Γ-point phonons, permittivity and Born charges with their ground state (12 atoms, 96 k-points, further k-points of its own for the field's response): 26 s on 16 vCPUs (Intel Xeon).", "r²SCAN single point with band energies, 4 runs (12 atoms, 48 k-points): from 8 s (bands at 4 k-points) to 20 s (bands at 56 k-points) on 4 vCPUs (Intel Xeon), summing to 45 s.", "Together these used 9.9 vCPU-minutes."]}}